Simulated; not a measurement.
{"material": "amorphous SiO₂/largely crystalline HfO₂ with an oxide layer of 50% Ca and 50% V", "family": "dipole layers between amorphous silica and largely crystalline hafnia", "design": {"dopant": "V", "codopant": "Ca", "share": 50}, "added_cations_1e14_per_cm2": {"Ca": 3.63, "V": 3.63}, "method": "Learned potentials made this structure. NEP89 quenched the two films, and PET-MAD relaxed them, and then, with every mass set to 25 u, melted the middle of the stack at 5000 K, held it at 3200 K for 4.5 ps, cooled it to 1400 K in 9 ps and then to 100 K, and relaxed it. r²SCAN at 500 eV (PAW, Γ point, dipole correction) then relaxed it for up to 12 steps, towards 0.12 eV/Å. Atoms tagged 0 stayed where the potentials put them, and those tagged 2 moved as one body. The undoped stacks' and crystalline oxides' values were calculated beforehand in the DFT code, with the same PAW files. A threshold shift is the vacuum step of a blank, which is the same stack with a layer of HfO₂, less this stack's.", "check_against_measurements": "This method missed its check: for six elements, differences between mean shifts were 0.32 V off, where 0.25 was allowed and predicting no change gives 0.44. That supports a large change's direction, and not its size. The other quantities are unchecked. No measured shift was compared for Ca. No measured shift was compared for V.", "limits": "There is no silicon channel, gate metal or fixed charge, and the layer was put at the interface by hand. The potentials have no explicit long-range electrostatics. PET-MAD's energies favour large dipoles more than r²SCAN's do, so it probably exaggerates differences between layers. The slab's free faces can set its gap. The melt's height is fixed by an assumed volume for each oxide, which the added thickness mostly repeats.", "note": "This is one small glass. Its step scatters from glass to glass by 0.6 to 1.2 V, depending on the layer, so only the mean of many is a prediction. A state's shares are as the DFT code divides it among the atoms, and another division would give other shares.", "zero_of_the_shifts": "The blank only adds HfO₂ to HfO₂, which should shift nothing, yet its vacuum step lies 0.26 ± 0.05 V from that of the stack with no layer, for an unknown cause. So the zero of these shifts is unsure by about that much, and those from the blank were mostly more negative than the measured ones.", "threshold_shift_of_all_cells_V": {"mean": -0.454, "standard_error": 0.074, "cells": 126, "mean_from_the_stack_with_no_layer": -0.197}, "r2SCAN": {"vacuum_step_hafnia_less_silica_eV": -2.538, "slab_gap_eV": 1.793, "highest_filled_state_shares": {"O": 0.94, "Si": 0.04, "Hf": 0.0, "V": 0.0, "Ca": 0.01}, "lowest_empty_state_shares": {"O": 0.28, "Si": 0.01, "Hf": 0.02, "V": 0.68, "Ca": 0.0}, "threshold_shift_V": 1.804, "largest_force_left_eV_per_angstrom": 0.112, "dopants": {"Ca": {"effective_coordination_number": 5.53, "oxygen_bond_angstrom": 2.388, "share_of_its_oxygens_on_Si": 0.26, "share_of_its_oxygens_on_Hf": 0.65}, "V": {"effective_coordination_number": 3.99, "oxygen_bond_angstrom": 1.725, "share_of_its_oxygens_on_Si": 0.38, "share_of_its_oxygens_on_Hf": 0.44}}, "Si_O_Si_bridges": 40, "oxygens_on_one_Si": 16, "O_O_bonds": 0}, "structure_from_the_learned_potentials": {"cell_angstrom": [10.5, 10.5, 30.0], "elements": "O O Si O O O O O O O Si O O O Si Si O O Si Si O O Si Si O O Si O Si Si O Si Si Si Si Si O Si Si O Si O Si O O O O O Si O O O O O O Si O O O O O O O Si O O Si O O O O O O Hf Hf Hf O O O Hf O O O O O Hf O O O Hf Hf Hf O O O Hf O O O O O Hf O O O O O O O Hf O O O O Hf O Hf O O Hf Hf O O O Hf O O O O O Hf O Hf Hf Hf Hf O Hf O O O Hf O Hf O V O O Ca V O O Ca Ca O O O V V O O O O Ca O O", "tags": "1010001011010010111101101000001110001111111110101111000010000010000101112211222121112211111212222121121221212212111112122111222222211112111222211111111111111111111111", "positions_angstrom": [[8.525, 8.847, 10.325], [10.096, 2.97, 6.394], [1.31, 9.612, 11.593], [10.276, 7.886, 8.518], [8.275, 9.634, 7.874], [0.673, 5.413, 7.636], [8.326, 4.69, 10.771], [6.567, 9.819, 5.729], [1.052, 6.367, 10.088], [1.655, 0.409, 12.55], [7.968, 6.648, 6.743], [4.138, 1.318, 13.733], [10.433, 0.871, 7.939], [6.603, 4.826, 8.735], [6.478, 7.128, 12.282], [10.237, 1.318, 6.384], [3.217, 6.749, 14.083], [6.689, 1.725, 12.488], [8.297, 1.597, 12.345], [1.62, 5.026, 10.771], [8.426, 7.992, 5.888], [3.355, 2.543, 11.418], [2.942, 5.187, 13.563], [3.906, 7.888, 8.293], [4.387, 4.386, 13.598], [9.047, 0.356, 5.76], [1.273, 0.52, 8.77], [5.052, 3.951, 6.914], [8.095, 9.594, 6.261], [8.754, 8.41, 8.826], [5.806, 3.979, 11.115], [4.154, 8.938, 11.287], [3.055, 2.78, 9.873], [2.573, 0.771, 6.23], [4.541, 2.48, 7.365], [5.128, 10.182, 6.395], [2.582, 8.629, 11.682], [10.315, 0.578, 17.713], [8.859, 9.017, 11.884], [7.805, 8.035, 12.65], [6.786, 4.963, 10.336], [5.151, 8.065, 12.314], [2.708, 0.594, 13.768], [2.591, 4.321, 9.677], [2.494, 5.428, 12.039], [2.347, 10.496, 7.666], [1.873, 4.461, 14.429], [4.578, 6.407, 8.145], [9.476, 3.624, 10.417], [0.367, 4.051, 11.128], [6.545, 6.5, 10.813], [8.991, 2.172, 10.991], [7.896, 7.128, 8.312], [5.435, 1.147, 7.076], [3.135, 2.264, 6.569], [9.962, 4.317, 7.357], [8.967, 2.17, 13.682], [4.354, 2.448, 8.971], [2.32, 7.533, 8.055], [6.473, 6.124, 6.386], [8.878, 5.3, 6.633], [1.109, 0.936, 5.549], [4.246, 8.416, 9.764], [0.96, 6.769, 8.53], [9.624, 3.639, 8.803], [4.681, 8.892, 7.28], [5.628, 5.337, 7.537], [1.797, 1.898, 9.394], [3.78, 10.468, 5.47], [10.455, 8.856, 12.12], [8.125, 7.241, 17.699], [1.033, 10.039, 10.038], [5.654, 5.695, 22.519], [6.908, 2.193, 24.1], [0.68, 2.011, 20.505], [0.595, 9.372, 20.449], [8.377, 5.697, 22.705], [5.654, 2.194, 22.518], [5.616, 0.444, 24.475], [5.756, 5.795, 20.457], [5.615, 7.45, 24.475], [6.551, 3.41, 14.795], [2.802, 7.754, 16.611], [1.821, 0.402, 20.304], [0.362, 3.946, 24.467], [9.493, 7.446, 22.993], [6.794, 9.776, 18.723], [9.586, 7.762, 20.618], [4.175, 0.686, 16.833], [4.974, 2.795, 12.462], [8.232, 2.236, 15.516], [6.911, 9.192, 24.1], [1.432, 0.331, 17.48], [3.129, 2.196, 22.714], [5.657, 9.19, 22.517], [9.491, 3.945, 22.992], [0.362, 0.445, 24.467], [7.438, 2.655, 17.441], [8.378, 9.194, 22.706], [4.487, 8.616, 18.536], [6.796, 0.747, 15.802], [4.241, 7.448, 23.005], [9.776, 0.421, 20.965], [8.058, 7.444, 24.523], [2.803, 3.946, 24.527], [1.648, 7.789, 19.75], [5.615, 3.948, 24.475], [2.539, 2.874, 17.292], [8.056, 3.946, 24.519], [1.654, 9.194, 24.1], [9.694, 3.639, 20.783], [0.361, 7.445, 24.467], [4.441, 4.039, 20.821], [7.278, 1.589, 19.674], [6.198, 1.046, 17.644], [2.897, 9.567, 14.383], [8.342, 8.446, 19.134], [0.405, 5.69, 22.511], [4.635, 5.753, 18.766], [1.655, 5.693, 24.099], [6.91, 5.696, 24.1], [1.916, 3.509, 20.087], [4.332, 7.398, 20.889], [1.984, 1.378, 15.046], [9.492, 0.446, 22.994], [3.126, 9.198, 22.714], [2.802, 0.446, 24.529], [3.127, 5.697, 22.713], [0.401, 2.193, 22.512], [8.058, 0.444, 24.522], [4.243, 0.446, 23.006], [4.78, 0.463, 20.802], [5.36, 9.092, 20.225], [3.054, 7.222, 18.544], [8.457, 3.24, 19.175], [4.243, 3.948, 23.003], [9.276, 3.985, 16.044], [3.393, 3.966, 18.892], [4.853, 2.454, 18.645], [0.404, 9.191, 22.512], [8.375, 2.195, 22.706], [1.656, 2.195, 24.099], [2.801, 7.446, 24.528], [5.678, 2.309, 20.475], [10.214, 6.389, 16.27], [8.893, 5.587, 16.741], [8.417, 10.467, 12.41], [2.1, 5.422, 18.265], [5.967, 7.214, 17.02], [3.509, 8.099, 15.082], [7.349, 5.77, 15.823], [5.142, 8.387, 15.257], [1.069, 4.467, 16.313], [0.406, 5.617, 20.067], [9.236, 4.984, 18.431], [6.93, 4.183, 20.144], [10.151, 1.926, 18.675], [2.634, 1.294, 16.651], [5.99, 5.006, 14.839], [6.807, 7.535, 20.181], [4.636, 10.396, 11.605], [9.941, 9.718, 18.583], [4.852, 5.41, 15.976], [5.878, 10.241, 13.529], [9.525, 0.882, 16.381], [6.382, 6.032, 13.445]]}, "structure_after_r2SCAN": {"cell_angstrom": [10.5, 10.5, 30.0], "elements": "O O Si O O O O O O O Si O O O Si Si O O Si Si O O Si Si O O Si O Si Si O Si Si Si Si Si O Si Si O Si O Si O O O O O Si O O O O O O Si O O O O O O O Si O O Si O O O O O O Hf Hf Hf O O O Hf O O O O O Hf O O O Hf Hf Hf O O O Hf O O O O O Hf O O O O O O O Hf O O O O Hf O Hf O O Hf Hf O O O Hf O O O O O Hf O Hf Hf Hf Hf O Hf O O O Hf O Hf O V O O Ca V O O Ca Ca O O O V V O O O O Ca O O", "tags": "1010001011010010111101101000001110001111111110101111000010000010000101112211222121112211111212222121121221212212111112122111222222211112111222211111111111111111111111", "positions_angstrom": [[8.539, 8.864, 10.329], [10.096, 2.97, 6.394], [1.302, 9.675, 11.618], [10.276, 7.886, 8.518], [8.275, 9.634, 7.874], [0.673, 5.413, 7.636], [8.335, 4.759, 10.747], [6.567, 9.819, 5.729], [1.051, 6.38, 10.094], [1.612, 0.485, 12.581], [7.968, 6.648, 6.743], [4.066, 1.373, 13.774], [10.433, 0.871, 7.939], [6.603, 4.826, 8.735], [6.471, 7.184, 12.287], [10.237, 1.318, 6.384], [3.182, 6.832, 14.07], [6.64, 1.772, 12.569], [8.252, 1.639, 12.423], [1.61, 5.033, 10.765], [8.426, 7.992, 5.888], [3.357, 2.582, 11.414], [2.897, 5.258, 13.585], [3.906, 7.888, 8.293], [4.352, 4.466, 13.618], [9.047, 0.356, 5.76], [1.273, 0.52, 8.77], [5.052, 3.951, 6.914], [8.095, 9.594, 6.261], [8.754, 8.41, 8.826], [5.822, 4.02, 11.156], [4.153, 9.002, 11.275], [3.051, 2.79, 9.861], [2.573, 0.771, 6.23], [4.541, 2.48, 7.365], [5.128, 10.182, 6.395], [2.59, 8.714, 11.727], [10.098, 0.692, 17.881], [8.852, 9.065, 11.886], [7.82, 8.056, 12.653], [6.784, 5.0, 10.335], [5.16, 8.144, 12.316], [2.626, 0.672, 13.83], [2.588, 4.335, 9.677], [2.463, 5.435, 12.054], [2.347, 10.496, 7.666], [1.851, 4.562, 14.503], [4.578, 6.407, 8.145], [9.461, 3.656, 10.42], [0.359, 4.063, 11.127], [6.519, 6.53, 10.83], [8.945, 2.252, 11.086], [7.896, 7.128, 8.312], [5.435, 1.147, 7.076], [3.135, 2.264, 6.569], [9.962, 4.317, 7.357], [8.855, 2.164, 13.816], [4.354, 2.448, 8.971], [2.32, 7.533, 8.055], [6.473, 6.124, 6.386], [8.878, 5.3, 6.633], [1.109, 0.936, 5.549], [4.226, 8.435, 9.771], [0.96, 6.769, 8.53], [9.624, 3.639, 8.803], [4.681, 8.892, 7.28], [5.628, 5.337, 7.537], [1.798, 1.904, 9.392], [3.78, 10.468, 5.47], [10.445, 8.93, 12.157], [7.911, 7.338, 17.878], [1.034, 10.061, 10.056], [5.354, 5.813, 22.682], [6.609, 2.311, 24.263], [0.4, 2.125, 20.671], [0.321, 9.482, 20.614], [8.078, 5.815, 22.868], [5.355, 2.312, 22.681], [5.317, 0.562, 24.638], [5.454, 5.915, 20.614], [5.316, 7.568, 24.637], [6.473, 3.528, 14.864], [2.651, 7.758, 16.633], [1.54, 0.514, 20.496], [0.062, 4.064, 24.629], [9.194, 7.564, 23.156], [6.533, 9.896, 18.882], [9.307, 7.882, 20.796], [3.965, 0.808, 16.99], [4.941, 2.856, 12.48], [8.08, 2.322, 15.633], [6.611, 9.31, 24.263], [1.223, 0.49, 17.632], [2.83, 2.314, 22.877], [5.358, 9.309, 22.68], [9.192, 4.064, 23.155], [0.063, 0.563, 24.63], [7.235, 2.795, 17.561], [8.079, 9.313, 22.869], [4.223, 8.693, 18.671], [6.614, 0.874, 15.946], [3.942, 7.566, 23.167], [9.492, 0.532, 21.125], [7.759, 7.562, 24.686], [2.504, 4.064, 24.689], [1.363, 7.928, 19.817], [5.316, 4.066, 24.638], [2.335, 3.013, 17.362], [7.757, 4.064, 24.682], [1.354, 9.312, 24.263], [9.414, 3.758, 20.949], [0.062, 7.564, 24.63], [4.154, 4.157, 20.978], [7.004, 1.725, 19.81], [5.996, 1.189, 17.774], [2.789, 9.638, 14.446], [8.076, 8.558, 19.292], [0.105, 5.808, 22.673], [4.353, 5.868, 18.901], [1.356, 5.811, 24.262], [6.611, 5.814, 24.263], [1.647, 3.606, 20.209], [4.061, 7.515, 21.058], [1.882, 1.435, 15.12], [9.192, 0.564, 23.157], [2.827, 9.316, 22.877], [2.503, 0.564, 24.692], [2.828, 5.815, 22.876], [0.102, 2.312, 22.675], [7.758, 0.562, 24.684], [3.943, 0.564, 23.168], [4.513, 0.578, 20.955], [5.078, 9.203, 20.352], [2.764, 7.332, 18.606], [8.186, 3.374, 19.324], [3.944, 4.066, 23.166], [9.132, 4.091, 16.157], [3.124, 4.072, 19.019], [4.606, 2.587, 18.789], [0.104, 9.309, 22.675], [8.075, 2.313, 22.869], [1.356, 2.313, 24.261], [2.502, 7.564, 24.69], [5.4, 2.427, 20.621], [10.015, 6.521, 16.392], [8.712, 5.682, 16.855], [8.368, 10.508, 12.405], [1.829, 5.524, 18.384], [5.76, 7.253, 17.152], [3.388, 8.161, 15.122], [7.208, 5.897, 15.92], [5.006, 8.454, 15.361], [0.919, 4.647, 16.338], [0.131, 5.73, 20.198], [9.015, 5.071, 18.557], [6.654, 4.318, 20.285], [9.893, 2.028, 18.848], [2.432, 1.412, 16.761], [5.875, 5.108, 14.87], [6.529, 7.645, 20.335], [4.641, 10.462, 11.579], [9.702, 9.833, 18.743], [4.732, 5.486, 16.015], [5.817, 10.291, 13.515], [9.331, 0.98, 16.536], [6.345, 6.123, 13.49]]}, "run_times": ["melt and quench of 2 cells with the learned potential PET-MAD, 64 runs (166 atoms): 2,355 to 5,177 s each on 4 vCPUs (AMD EPYC, Intel Xeon).", "r²SCAN relaxation, 128 runs (166 atoms): 123 to 894 s each on 16 vCPUs (AMD EPYC, Intel Xeon).", "HSE06 single point, 4 runs (166 atoms): 862 to 1,132 s each on 16 vCPUs (Intel Xeon)."]}